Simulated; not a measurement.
{"formula": "C10H18N2S2", "space_group": "C2/c", "property": "orbital make-up of the electronic states", "method": {"name": "r²SCAN+rVV10, with Löwdin's projections of the states", "program": "our DFT code", "known_error": "In our tests on 61 crystals, our DFT code and VASP agreed within 0.05 eV on a centre and 1 point on a share nine times in ten, but another choice of orbitals often changes a share by 10 to 60% of itself, and typically moves a centre by 0.1 eV, or by 0.3 for an early metal's d and 0.7 for a metal's p."}, "notes": ["Our DFT code projects the states on free atoms' orbitals, made orthogonal by Löwdin's method, and our own script averages over energy, so counts and shares are approximate.", "A shell's centre is the mean energy of the middle 80% of its filled states, over all its element's atoms, and its marks are the means around their 10% and 90% points. Its count includes its share of the bonds, so a formally empty shell has one too.", "Energies are from the valence-band top, and states are counted down to −12 eV. A shell may have gaps between its marks, so its centre is a mean and needn't be a level. Weight in a distant band can pull a mark far out, and the centre too.", "The shares of the highest filled and the lowest empty state are means over any states that are degenerate with them. Those within 0.3 eV can differ, since a flatter band nearby can outweigh that state.", "The rest of the states lies in shells that aren't named, such as most elements' outer s, or in no orbital, as between the atoms."], "caution": "Some of these results are doubtful; see the notes after them.", "values": {"filled_shells": {"C 2p": {"electrons_per_atom": 2.8, "centre_eV": -5.59, "lower_mark_eV": -8.9, "upper_mark_eV": -3.5}, "H 1s": {"electrons_per_atom": 0.7, "centre_eV": -5.5, "lower_mark_eV": -9.3, "upper_mark_eV": -3.6}, "N 2p": {"electrons_per_atom": 3.1, "centre_eV": -5.88, "lower_mark_eV": -10.6, "upper_mark_eV": -1.0}, "S 3p": {"electrons_per_atom": 4.4, "centre_eV": -1.6, "lower_mark_eV": -5.2, "upper_mark_eV": -0.1}}, "shares_within_0.3_eV_of_the_valence_band_top_percent": {"S 3p": 89, "C 2p": 6, "N 2p": 2, "H 1s": 1, "the rest": 2}, "shares_within_0.3_eV_of_the_conduction_band_bottom_percent": {"C 2p": 40, "S 3p": 27, "N 2p": 25, "H 1s": 3, "the rest": 5}, "shares_of_the_highest_filled_state_percent": {"S 3p": 89, "C 2p": 5, "N 2p": 3, "H 1s": 1, "the rest": 2}, "shares_of_the_lowest_empty_state_percent": {"C 2p": 41, "N 2p": 25, "S 3p": 25, "H 1s": 5, "the rest": 5}}, "structure": {"cell": {"a": 17.688, "b": 7.072, "c": 9.41, "beta": 93.62}, "sites": [["C", "8f", 0.0378, 0.0258, 0.2159], ["C", "8f", 0.0406, 0.3573, 0.2785], ["C", "8f", 0.1473, 0.3271, 0.0355], ["C", "8f", 0.1524, 0.2089, 0.1711], ["C", "8f", 0.2071, 0.2908, 0.2864], ["H", "8f", 0.0441, 0.3576, 0.395], ["H", "8f", 0.0692, 0.4824, 0.2414], ["H", "8f", 0.1078, 0.2646, -0.0453], ["H", "8f", 0.1294, 0.4718, 0.0566], ["H", "8f", 0.1697, 0.0656, 0.1453], ["H", "8f", 0.1929, 0.4372, 0.3107], ["H", "8f", 0.2066, 0.208, 0.3844], ["H", "8f", 0.2031, 0.3362, -0.0071], ["H", "8f", 0.2646, 0.2896, 0.2505], ["N", "8f", 0.0766, 0.1875, 0.2253], ["S", "8f", 0.0665, 0.1682, 0.6336]], "relaxed_in": "r²SCAN+rVV10", "starting_structure": "a measured one from the Crystallography Open Database"}, "ground_state": {"method": "r²SCAN+rVV10", "program": "our DFT code", "energy_above_hull_meV_per_atom": 125, "magnetic_order": "none"}, "notes_on_the_results": {"notes": ["What a shell has below the lowest energy that is counted, as in the 2s bands of N, O and F, is left out, so its count can be short. That limit may run through a band here, so the marks and centres of N 2p may depend on it.", "The remaining notes are on the crystal's structure and ground state.", "The crystal's relaxation moved far from the starting structure.", "Its volume ends 8% smaller than in the measured structure from which it began. The calculation leaves out thermal and zero-point expansion.", "In our tests on crystals of molecules, so narrow a gap in r²SCAN+rVV10 was typically 25 to 40% narrower than HSE06's, which may itself be too narrow."]}, "run_times": {"this_property": ["Our DFT code, r²SCAN+rVV10 single point with density of states (64 atoms, 48 k-points, 486-point k-mesh for the density of states): 90 s on 16 vCPUs (AMD EPYC)."]}}